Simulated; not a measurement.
{"title": "The binding of Ni–O pairs in Ru", "host": {"structure": "hexagonal close-packed", "space_group": "P6_3/mmc (194)", "sites_in_the_supercell": 96, "its_shortest_side_Å": 10.8}, "method": "Plane-wave PAW DFT in VASP 6.6.1, at 0 K and with no zero-point energy, in one periodic supercell of the ideal crystal. The learned potential PET-MAD proposed starts, and r²SCAN relaxed them. PBEsol and RPBE are single points on those structures, scaled to each one's own volume, and might themselves prefer others. All three share r²SCAN's corrections for a denser k-mesh and for elastic images. Relaxations were at a fixed lattice, at 420 eV on a 3×3×2 shifted mesh. The pairs' began shaken, and any symmetry that they nearly ended with was then made exact. The guests' values are from final single points at 500 eV, on a 4×4×4 shifted mesh, with Gaussian smearing of 0.2 eV extrapolated to none. The denser mesh is 6×6×6 shifted, with r²SCAN's density held, so VASP warns of its stress and forces, which aren't used. The ratios of the host's axes are r²SCAN's in our DFT code, another code. The potential relaxed 42 placings of the pair, and r²SCAN 5 of those: the nearest few, and the potential's lowest. So a lower form, or a bound one further apart, can have been missed. Of the forms that the potential's lowest led to, 1 lay over 0.12 eV above r²SCAN's lowest at the relaxations' settings, and went no further. Sites are compared without the correction for images, with a replaced atom going to the bulk. Alone, Ni was first relaxed without spin, and then given a starting moment in the final point. No lone moment over 0.15 μB lasted, and the pairs ran without spin. A run with spin began with a few cycles of PBEsol+U, which aren't meant to converge, so that its moments started full. No value has a U.", "definitions": "A binding energy is the total energy of the two lone guests' cells, less that of the pair's cell and the perfect one, so it's positive where they attract. It's corrected for each cell's elastic energy with its periodic images, by point dipoles in an anisotropic continuum, from r²SCAN's stresses and stiffness in all three methods. Each guest is on the site that r²SCAN found lowest for it alone, of those listed as tried, and may shift in a pair. Only the lowest place of each sort is given, and another, such as a second kind of void, can lie within 0.03 eV. The host lacks only the atoms that the guests replace. No further vacancy, antisite or third guest takes part, and nothing precipitates, though any of those may lie far lower. Spins are collinear, with no spin–orbit coupling. A relaxation volume is that by which the free crystal would swell, and a moment is that in the atom's own sphere. A guest's neighbours are the host's atoms up to 0.35 Å beyond its nearest. A lone guest's offset of under 0.1 Å from its site may only be left from a shaken start.", "lab_check": "Pairs of a substitutional and an interstitial guest missed our mark against measurements. For O with Ti, V and Ta in Nb, r²SCAN binds too weakly by 0.19, 0.14 and 0.24 eV (27, 25 and 80%), so its mean error is 37% of their mean binding, where the mark was 30%. The signs and the order are right. Those measurements (Lauf and Altstetter, Acta Metall. 27, 1979) rest on a model of trapping in alloys of a few per cent. No other host, and no interstitial but O, was checked.", "known_errors": "The cell's size is probably the largest error. Going from 108 to 256 atoms moved r²SCAN's binding energy of the closest pair by 0.004 eV (2%) for Al–Al in Cu and 0.005 (10%) for Cu–Cu in Al, but by 0.08 (48%) for Ti–O in Al, whose greatest fell by 0.06 (60%). So one of under about 0.1 eV may be the cell's, even where the methods agree. Relaxing at the coarser settings can leave 0.02 eV, which is 20% of a weak binding of 0.1 eV. In five cases, denser meshes moved r²SCAN's by up to 0.024 eV (at most 14% of a case's largest), and the other two methods', with the shared correction, by up to 0.04 (at most 42%). In two, a higher cutoff with harder datasets moved them by up to 0.008 eV (5%). Those tests moved a lone guest's relaxation volume by up to 1.3 Å³ (20%). A harder search with the same potential, from another seed, found no lower pair in 6 of 6 cases. All these tests were in Al or Cu, but for one of the self-consistent mesh in Mo. Halving the smearing moves a binding energy by 0.005 eV on average (5% of a weak one), and by up to 0.025. No second code has repeated these values.", "host's_volume_per_atom_Å³": {"r²SCAN": 13.56, "PBEsol": 13.33, "RPBE": 13.97}, "lone_guests_in_r²SCAN": {"Ni": {"site": "in place of Ru", "neighbours_Å": "6 Ru at 2.63, 6 Ru at 2.70", "off_its_site_Å": 0.0, "Bader_charge": 0.02, "moment_μB": 0.0, "relaxation_volume_Å³": -2.4, "principal_elastic_dipoles_eV": [-5.0, -5.0, -5.0]}, "O": {"site": "between the sites", "other_sites_tried_eV_above_it": {"off-centre in a vacancy of Ru": 0.26}, "neighbours_Å": "1 Ru at 1.88, 3 Ru at 1.91", "Bader_charge": -0.96, "relaxation_volume_Å³": 11.0, "principal_elastic_dipoles_eV": [19.2, 19.2, 32.4]}}, "pairs": [{"distance_Å": 1.75, "binding_energy_eV": {"r²SCAN": 0.745, "PBEsol": 0.731, "RPBE": 0.62}, "of_which_the_corrections_eV": {"for_images": -0.031, "to_the_densest_mesh": -0.035}, "r²SCAN": {"shared_neighbours": 0, "change_in_relaxation_volume_Å³": -1.5, "host's_largest_move_Å": 0.18, "Ni": {"neighbours_Å": "3 Ru at 2.43, 6 Ru at 2.74", "off_its_site_Å": 0.39, "Bader_charge": 0.23}, "O": {"neighbours_Å": "3 Ru at 1.92", "Bader_charge": -0.94}}}, {"distance_Å": 1.79, "binding_energy_eV": {"r²SCAN": 0.387, "PBEsol": 0.353, "RPBE": 0.294}, "of_which_the_corrections_eV": {"for_images": -0.035, "to_the_densest_mesh": -0.019}, "r²SCAN": {"shared_neighbours": 0, "change_in_relaxation_volume_Å³": -1.0, "host's_largest_move_Å": 0.3, "Ni": {"neighbours_Å": "2 Ru at 2.48, 2 Ru at 2.56, 2 Ru at 2.63, 2 Ru at 2.73, 1 Ru at 2.82", "off_its_site_Å": 0.3, "Bader_charge": 0.23}, "O": {"neighbours_Å": "1 Ru at 1.91, 2 Ru at 1.92", "Bader_charge": -0.96}}}, {"distance_Å": 2.83, "binding_energy_eV": {"r²SCAN": -0.002, "PBEsol": -0.004, "RPBE": 0.004}, "of_which_the_corrections_eV": {"for_images": -0.016, "to_the_densest_mesh": -0.024}, "r²SCAN": {"shared_neighbours": 3, "change_in_relaxation_volume_Å³": 0.2, "host's_largest_move_Å": 0.38, "Ni": {"neighbours_Å": "3 Ru at 2.60, 3 Ru at 2.67, 6 Ru at 2.73", "off_its_site_Å": 0.05, "Bader_charge": 0.02}, "O": {"neighbours_Å": "1 Ru at 1.87, 3 Ru at 1.90", "Bader_charge": -0.96}}}, {"distance_Å": 3.11, "binding_energy_eV": {"r²SCAN": 0.074, "PBEsol": 0.071, "RPBE": 0.073}, "of_which_the_corrections_eV": {"for_images": -0.025, "to_the_densest_mesh": -0.011}, "r²SCAN": {"shared_neighbours": 2, "change_in_relaxation_volume_Å³": 0.1, "host's_largest_move_Å": 0.38, "Ni": {"neighbours_Å": "1 Ru at 2.61, 1 Ru at 2.63, 1 Ru at 2.65, 1 Ru at 2.66, 1 Ru at 2.67, 1 Ru at 2.68, 2 Ru at 2.69, 2 Ru at 2.71, 2 Ru at 2.72", "off_its_site_Å": 0.02, "Bader_charge": 0.01}, "O": {"neighbours_Å": "1 Ru at 1.87, 3 Ru at 1.91", "Bader_charge": -0.96}}}], "greatest_binding_energy_of_these_eV": {"r²SCAN": 0.745, "PBEsol": 0.731, "RPBE": 0.62}, "the_methods'_agreement": {"the_closest_form": "attracts in r²SCAN, PBEsol and RPBE", "each_method's_lowest_form": "attracts in r²SCAN, PBEsol and RPBE", "methods_that_prefer_another_form_than_r²SCAN's_by_over_0.02_eV": "none"}, "pairing_constant": {"about": "The number of pairs over the product of the lone guests' numbers, all three counted per host atom, in a dilute solution at equilibrium. It's summed over the listed forms that bind, each by its number of orientations, and has no vibrational or magnetic entropy, so it's good only to an order of magnitude at best. It's less sure where a lone guest rattles on its site, as F does in Cu, whose 24 orientations could as well count as one. The guests may not move fast enough to reach it.", "log10_at_100_°C": {"r²SCAN": 10.1, "PBEsol": 9.9, "RPBE": 8.4}, "log10_at_400_°C": {"r²SCAN": 5.6, "PBEsol": 5.5, "RPBE": 4.6}}, "atoms_near_r²SCAN's_lowest_pair_Å": "Ni 0.00 0.00 0.00; O 0.00 0.00 -1.75; Ru 1.49 -0.86 -2.62; Ru 0.00 1.72 -2.62; Ru -1.49 -0.86 -2.62; Ru 1.39 -0.80 1.82; Ru 0.00 1.61 1.82; Ru -1.39 -0.80 1.82; Ru -1.35 2.36 -0.36; Ru 1.36 -2.35 -0.36; Ru 2.72 -0.01 -0.36; Ru 1.35 2.36 -0.36; Ru -2.72 -0.01 -0.36; Ru -1.36 -2.35 -0.36; Ru 0.00 0.00 -4.70; Ru 2.71 1.57 -2.51; Ru -2.71 1.57 -2.51; Ru 0.00 -3.13 -2.51", "doubts": ["Some of these results are doubtful; see the notes after them."], "notes_on_the_results": {"doubts": ["At 2.83 Å, the correction to the densest mesh is over half the size of r²SCAN's binding energy, and a denser one could change it again. The methods share that correction, so their agreement doesn't test it."]}, "run_times": ["a reference's energy against its size, by r²SCAN in VASP (2 atoms): 155 s on 32 vCPUs (AMD EPYC).", "a reference's energy against its size, by PBEsol in VASP (2 atoms): 89 s on 32 vCPUs (AMD EPYC).", "a reference's energy against its size, by RPBE in VASP (2 atoms): 108 s on 32 vCPUs (AMD EPYC).", "a relaxation by r²SCAN at the quick settings, in VASP, 12 runs (96 to 97 atoms): 1,445 to 10,869 s each on 32 vCPUs (AMD EPYC, Intel Xeon).", "the strained host, for its stiffness, by r²SCAN in VASP, 6 runs (2 atoms): 556 to 1,048 s each on 32 vCPUs (AMD EPYC).", "tests of the perfect cell for a distortion and a moment, by r²SCAN in VASP (96 atoms): 9,716 s on 32 vCPUs (AMD EPYC).", "a single point by r²SCAN at the final settings, and on a denser mesh with its density held, in VASP, 8 runs (96 to 97 atoms): 3,997 to 30,806 s each on 32 vCPUs (AMD EPYC, Intel Xeon).", "a search with the learned potential PET-MAD, 6 runs: 31 to 144 s each on 8 vCPUs (AMD EPYC, Intel Xeon).", "a single point by PBEsol at the final settings, in VASP, 7 runs (96 to 97 atoms): 826 to 5,494 s each on 32 vCPUs (AMD EPYC, Intel Xeon).", "a single point by RPBE at the final settings, in VASP, 7 runs (96 to 97 atoms): 623 to 7,341 s each on 32 vCPUs (AMD EPYC, Intel Xeon)."]}